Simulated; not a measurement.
{"formula": "CsRbMgPb", "space_group": "P2_1/m", "property": "electric field gradients and quadrupole couplings", "method": {"name": "r²SCAN", "program": "dft", "known_error": "In our tests on 74 crystals, 83 quadrupole couplings of various elements lay typically 10% from the measured ones, and within 25% four times in five, though small ones can be far off."}, "notes": ["The gradients are for atoms at rest. Vzz is the tensor's principal value of largest size. A coupling is the size of eQVzz/h, for the isotope's tabulated quadrupole moment Q (Stone, IAEA, INDC(NDS)-0833, 2021).", "Spin–orbit coupling is left out, which can move the gradients at and beside Pb. In our tests it moved some heavy elements' by next to nothing, and Bi's in Bi₂Se₃ by over half.", "We haven't compared a gradient at Pb with measurement, so the known error doesn't cover it.", "The remaining notes are on the crystal's structure and ground state.", "The ground state's two gaps alone don't show whether spin–orbit coupling has inverted the bands.", "Without spin–orbit coupling, the gap in r²SCAN of a compound of Pb, Bi or Po can be far wider than the real one, as it is in PbTe and Bi₂Te₃."], "structure": {"cell": {"a": 7.33, "b": 6.837, "c": 7.726, "beta": 105.79}, "sites": [["Cs", "2e", 0.4561, 0.25, 0.808], ["Rb", "2e", 0.8034, 0.25, 0.4794], ["Mg", "2a", 0, 0, 0], ["Pb", "2e", 0.2335, 0.25, 0.2603]], "relaxed_in": "r²SCAN", "starting_structure": "a calculated one from the Open Quantum Materials Database"}, "values": {"sites": {"Cs": {"Vzz_1e21_V_per_m2": -4.75, "asymmetry": 0.09, "isotope": "133Cs", "quadrupole_coupling_size_MHz": 0.394, "highest_NQR_line_MHz": 0.084}, "Rb": {"Vzz_1e21_V_per_m2": -2.13, "asymmetry": 0.67, "isotope": "87Rb", "quadrupole_coupling_size_MHz": 6.88, "highest_NQR_line_MHz": 3.69}, "Mg": {"Vzz_1e21_V_per_m2": -3.7, "asymmetry": 0.14, "Vzz_axis": "towards a neighbouring Pb", "isotope": "25Mg", "quadrupole_coupling_size_MHz": 17.8, "highest_NQR_line_MHz": 5.32}, "Pb": {"Vzz_1e21_V_per_m2": 11.2, "asymmetry": 0.18}}}, "ground_state": {"method": "r²SCAN", "program": "dft", "energy_above_hull_meV_per_atom": 1, "magnetic_order": "none"}, "notes_on_the_results": {"notes": ["Among the atoms of Mg, Vzz lies along 2 different directions."]}, "run_times": {"this_property": ["r²SCAN single point with electric field gradients (8 atoms, 120 k-points): 30 s on 4 vCPUs (Intel Xeon)."]}}